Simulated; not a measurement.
{"formula": "VNi5Zn4", "space_group": "P4/mmm", "property": "optical response and colour of a metal", "method": {"name": "r²SCAN", "program": "dft", "known_error": "In our tests on 21 metals, its reflectance near 633 nm missed the measured one by 4 percentage points in the median, but by 19 to 28 in copper, TiN and AuAl₂, and in an earlier test by 38 in VN."}, "notes": ["The spectrum is that of independent particles, without local fields or spin–orbit coupling. The free electrons' damping isn't calculated, but taken as 0.1 eV. The transitions between bands are smeared by 0.1 eV, and their lifetimes, which would smooth peaks and dips, are left out.", "A reflectance is a flat surface's at normal incidence, and the colour is that of its mirror reflection in daylight. They and ε are means over polarisations. The film is free-standing and has that mean ε, and the sunlight is AM1.5G. The sphere is far smaller than the wavelength, and a value for a range is a mean over photon energy.", "The lowest plasmon is taken as the first energy at which ε₁ rises through zero with an ε₂ under 2, or under 5 if that zero is sharp. The strongest peak of energy loss can lie far higher. Over 8 eV ε₁ often grazes zero, so the plasmon can be many eV wide, and another zero could have counted. Its energy hasn't been tested against measurement."], "structure": {"cell": {"a": 2.625, "c": 16.806}, "sites": [["V", "1a", 0, 0, 0], ["Ni", "1d", 0.5, 0.5, 0.5], ["Ni", "2h", 0.5, 0.5, 0.1022], ["Ni", "2h", 0.5, 0.5, 0.3019], ["Zn", "2g", 0, 0, 0.2033], ["Zn", "2g", 0, 0, 0.4011]], "relaxed_in": "r²SCAN", "starting_structure": "a calculated one from the Alexandria database"}, "values": {"unscreened_plasma_energy_of_free_electrons_eV": 4.96, "least_unscreened_plasma_energy_over_polarisations_eV": 4.8, "polarisation_of_plasmon_and_onset": "none, as they are those of the mean ε", "lowest_plasmon_eV": 13.69, "interband_onset_eV": null, "reflectance_percent": {"450 nm": 48, "550 nm": 58, "633 nm": 62, "650 nm": 62}, "permittivity_at_633_nm": {"ε1": -7.2, "ε2": 19}, "interband_ε2": {"0.5 eV": 75, "0.75 eV": 57, "1 eV": 33, "1.25 eV": 31, "1.5 eV": 27, "2 eV": 18, "3 eV": 12, "5 eV": 7.4}, "plasmonic_quality_−ε1/ε2_at_633_nm": 0.38, "colour_CIELAB": {"L*": 81, "a*": 0, "b*": 10, "C*": 10}, "sunlight_absorbed_by_an_opaque_piece_percent": 36, "daylight_through_a_10_nm_film_percent": 27, "width_of_hyperbolic_range_eV": 0.0, "absorption_of_a_small_sphere_in_water_um2_per_um3": {"400 to 700 nm": 19, "700 to 1350 nm": 4.3}, "mean_interband_ε2_from_800_to_2500_nm": 43}, "ground_state": {"method": "r²SCAN", "program": "dft", "energy_above_hull_meV_per_atom": 10, "magnetic_order": "none"}, "notes_on_the_results": {"notes": ["The free electrons' plasma energy is 4.96 eV (4.8 across c and 5.3 along c). The mean ε₁ first rises through zero at 3.21 eV, but with an ε₂ of 11 that is too damped to count as a plasmon. The lowest zero that is sharp, or has little loss, is the plasmon at 13.69 eV.", "Up to 8 eV, the mean ε₂ of the transitions between bands has a local peak of 15 at 4.2 eV. It is already over 1 at 0.3 eV, the lowest energy that is looked at, so no onset is given. A clear window, in which it stays under 1 just above the plasmon, is looked for only where the plasmon lies under 5 eV.", "The absorption of a small sphere of it in water has no strong, clear peak between 0.5 and 5 eV, but rises to 71 μm² per μm³ by 5 eV. The sphere's plasmon needs ε₁ near −3.5 and a small ε₂.", "From 3.41 eV to 4.20 eV, ε₁ is negative for one polarisation and positive for another, and that is the widest of several such stretches. But to count as hyperbolic it has to be larger in size than ε₂ in both, and no such range is 0.05 eV wide. Within that stretch it comes nearest at 3.92 eV, where ε is 4.4 + 11i across c and −3.9 + 9.8i along c."]}, "run_times": {"this_property": ["r²SCAN single point with independent-particle optics (10 atoms, 576 k-points, 288-point k-mesh for the optics, 146 bands, k·p interpolation between the k-points): 2.6 min on 4 vCPUs (AMD EPYC)."]}}